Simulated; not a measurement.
{"formula": "La3Fe2C6", "space_group": "P2_1/m", "property": "magnetic ground state among collinear orders", "method": {"name": "r²SCAN", "program": "dft", "known_error": "On metals of V to Ni other than oxides and halides in our tests, it told rightly whether a magnet has a net moment or is an antiferromagnet in 82 of 96, made strong magnets' net moments 14% too large on average, and gave moments to 13 of 22 that have no magnetic order. Its competing phases and elements may have used any of our builds. Put on one zero, their energies agreed within 0.13 meV per atom in nine of ten, but about one magnetic run in fifty ended in another state."}, "notes": ["The moments are spins alone, and a site's is that within a sphere whose radius is about 0.4 of its atom's shortest bond.", "A label such as La2 counts that element's sites, in the structure's order.", "Moments that are too large can reverse the polarisation's sign, as they do in iron.", "r²SCAN puts the magnetic metals Cr, Fe and Co too low in energy beside many of their compounds, so one that has been made can seem unstable, most of all where that element is among its competing phases.", "In our tests r²SCAN made most magnetic metals' net moments too large, a few by over half. A weak moment can be several times too large, and even a large one may not be real."], "caution": "Some of these results are doubtful; see the notes after them.", "values": {"magnetic_order": "ferromagnetic", "kind_of_order_is_decided_in_this_method": false, "net_moment_μB_per_formula_unit": 3.18, "magnetisation_T": 0.22, "site_moments_μB": {"La2": -0.03, "Fe1": 2.82, "Fe2": 0.59}, "spin_polarisation_at_fermi_level_percent": -59, "list_of_orders_from_another_structure_or_filling": [{"order": "parallel spins", "energy_meV_per_magnetic_atom": 0}, {"order": "spins opposed in none of the Fe–Fe pairs at 2.65 Å and 2/3 at 8.42 Å", "energy_meV_per_magnetic_atom": 2.9}, {"order": "spins opposed in half of the Fe–Fe pairs at 2.65 Å and none at 8.42 Å", "energy_meV_per_magnetic_atom": 29}, {"order": "spins opposed in all of the Fe–Fe pairs at 2.65 Å and none at 8.42 Å", "energy_meV_per_magnetic_atom": 38}]}, "structure": {"cell": {"a": 8.216, "b": 5.305, "c": 8.54, "beta": 117.49}, "sites": [["La", "2e", 0.0599, 0.25, 0.3856], ["La", "2e", 0.3078, 0.25, 0.9184], ["La", "2e", 0.6291, 0.25, 0.6948], ["Fe", "2a", 0, 0, 0], ["Fe", "2e", 0.6446, 0.25, 0.3139], ["C", "2e", 0.2191, 0.25, 0.1769], ["C", "2e", 0.4037, 0.25, 0.2615], ["C", "2e", 0.7102, 0.25, 0.1398], ["C", "2e", 0.8002, 0.25, 0.0419], ["C", "2e", 0.8275, 0.25, 0.5319], ["C", "2e", 0.9693, 0.25, 0.694]], "relaxed_in": "r²SCAN", "starting_structure": "a guess, made by putting other elements into a known structure and scaling its cell"}, "ground_state": {"method": "r²SCAN", "program": "dft", "energy_above_hull_meV_per_atom": 48}, "notes_on_the_results": {"notes": ["By their coarse meshes of k-points, the list's energies can be several meV off.", "The runs in the list of orders had another structure, spin state or filling of the orbitals than the ground state, so their energies don't measure the coupling of its spins.", "The polarisation is averaged over about 0.1 eV, and is negative since it favours the minority spin.", "The crystal's relaxation began in space group P6_3/m with 22 atoms in the primitive cell, and didn't keep that symmetry.", "The magnetic order is undecided, since an order that lay near or below parallel spins in rougher runs has no final run on this structure. The values are for the lowest that has one.", "This is the lowest state found from 16 collinear starts. The list's distances and energies, per Fe, are from rougher runs with fewer k-points, on the structure to which parallel spins first relaxed. With the two compared states relaxed and with the full k-points, the best other state (spins opposed in all of the pairs at 2.65 Å and 2/3 at 8.42 Å) lies 19.6 meV per Fe higher. The list leaves out further states, from +39 up.", "Parallel spins gain 27 meV per Fe by a distortion that changes the crystal's symmetry, to which an opposed order led.", "Another order, which lay 2.9 meV per Fe above parallel spins in the rougher runs, has no final run on this state's structure. So their lead may be smaller."]}}